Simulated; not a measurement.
{"molecule": "HfBr4", "what": "How hafnium tetrabromide ionises, takes up an electron and breaks into ions, in the gas", "formula": "Br4Hf", "about": "Each species is calculated as one molecule in vacuum, in its lowest form found. Molecules are chosen to fill series, and some have never been made.", "series": ["The ions of MBr4, in the gas", "The ions of HfBr3X, in the gas", "The ions of HfX4, in the gas", "The ions of HfCp₄₋ₙBrₙ, in the gas", "The ions of HfCl₄₋ₙBrₙ, in the gas", "The ions of HfBrₙ, in the gas", "The ions of HfBr₄₋ₙ(NMe2)ₙ, in the gas", "Ions by the loss of Br from MBr4, in the gas", "Ions by the loss of Br from HfBr3X, in the gas", "Ions by the loss of X from HfBr3X, in the gas", "Ions by the loss of X from HfX4, in the gas", "Ions by the loss of Br from HfCp₄₋ₙBrₙ, in the gas", "Ions by the loss of Br from HfCl₄₋ₙBrₙ, in the gas", "Ions by the loss of Br from HfBrₙ, in the gas"], "method": {"program": "PySCF 2.15.1, with density fitting. Our own code converges most of its orbitals, by direct minimisation, moves the atoms, and does some of its sums in a faster order.", "structures": "Relaxed in ωB97X-D3(BJ) and def2-TZVP (def2-SVP on C and H past 12 atoms), with core potentials beyond Kr, and with diffuse s and p functions for an anion. Differences of its forces gave the harmonic vibrations. Hirshfeld's charges and spins rest on spherical, spin-restricted Hartree–Fock atoms in their ground configurations, with fractional fillings.", "search": "A neutral's shapes, conformers and spins were searched with the learned potential OrbMol-v2, and then with DFT. Each ion was relaxed in its likely spins, first in def2-SVP, from the neutral's structure, from forms that the potential proposed and, with up to 8 atoms, from stretched and bent ones. It's the lowest form that any start reached, even if its bonds changed. Other isomers weren't searched for, and may lie lower.", "energies": "Differences of single points on those structures, with all electrons and scalar relativity (X2C), in x2c-TZVPPall with diffuse s, p and d functions (on H, x2c-TZVPall with a diffuse s). Each electronic state is the lowest found in ωB97X-D3(BJ), and the other methods start from it. Open shells are unrestricted, and so is a singlet where that was found to lower it. The main method is ωB97M-V, whose VV10 term is added after convergence, and B2GP-PLYP is a double hybrid. Each species has the spin that is lowest in ωB97M-V, unless all three other functionals put another lower. PBE0, and r²SCAN more so, tend to spread a hole or an extra electron too widely, which makes such ions too stable. An anion counts only if it holds its electron, in ωB97M-V and at its own structure, since the energy of one that doesn't depends on the basis.", "CCSD(T)": "On BHandHLYP's determinant of the same state, in x2c-QZVPPall with diffuse s to f functions (on H, x2c-TZVPPall with diffuse s and p). The empty orbitals are cut to the natural ones with fillings over about 10⁻⁴, and MP2 adds the rest. The valence is correlated, with the outer core of groups 1 to 12 and the filled d shell of groups 13 and 14. It isn't extrapolated to a complete basis.", "shared_terms": "Every method's value includes the same spin–orbit shift, from two-component X2C with Boettger's screening, in a split-valence basis, with 30% exact and 70% non-collinear Slater exchange, whose spin part is scaled where a transition metal's spin would otherwise change. In tests that scaling itself lowered a state by up to 0.14 eV (2% of an ionisation energy), and which states had it isn't recorded. The shift can also miss much of a degenerate level's lowering, which matters most in small radicals of heavy metals. Adiabatic values and thresholds are for 0 K, with the same unscaled zero-point energies. Vertical ones have none. An affinity is positive where the anion lies below the neutral.", "neutrals_whose_search_was_refined_in_PBE0-D3(BJ)_in_dft": ["HfBr4", "HfBr3"]}, "checks_against_measurements": ["On 24 measured vertical ionisation energies of transition metals' compounds (d⁰ and d¹⁰ halides and oxides, metallocenes and two carbonyls), ωB97M-V is off by a mean of 0.22 eV (2.3%), which passes the limit of 5% that was set beforehand, as do its trends. It had no case like this one, so this counts as unchecked.", "On 23 measured adiabatic ionisation energies of transition metals' compounds (small oxides, carbonyls, Cp compounds and three monofluorides), ωB97M-V is off by a mean of 0.22 eV (2.9%), which passes the limit of 5% that was set beforehand, as do its trends. It had no case like this one, so this counts as unchecked.", "On 36 measured adiabatic electron affinities of transition metals' compounds (mostly oxides and carbonyls, with only two halides), ωB97M-V is off by a mean of 0.20 eV (9.8%), which passes the limit of 12% that was set beforehand, as do its trends. It had no case like this one, so this counts as unchecked.", "On 14 measured vertical detachment energies (two thirds of them of metal halides' closed-shell anions), ωB97M-V is off by a mean of 0.13 eV (2.7%), but that is too few to judge. It gave no value for 1 more. Its mean signed error is -2.0%, and its largest is 0.22 eV. Its differences between related molecules are 17% off, and 5 of the 5 that are clearly not zero have the right sign. The other methods' mean errors are PBE0-D3(BJ) 11.1% on 14, r²SCAN-D4 15.0% on 14, B2GP-PLYP-D3(BJ) 5.4% on 14, CCSD(T) 1.2% on 14.", "On 16 measured thresholds of dissociative ionisation (of halomethanes, three hydrides and three carbonyls), ωB97M-V is off by a mean of 0.25 eV (2.1%), which passes the limit of 3% that was set beforehand, as do its trends. It had no case like this one, so this counts as unchecked.", "Vertical affinities and the other thresholds have no check of their own."], "check_of_the_search": "120 of these molecules, of up to 25 atoms, were drawn at random and calculated again from other starts, with twice the search. Of 63 main-group ones, 59 kept their ionisation energies and adiabatic affinity within 0.05 eV (about 0.5% of an ionisation energy), and in 1 a value changed by over 0.2 eV or only one search found the ion. Of 57 with a transition metal, 54 kept their ionisation energies and adiabatic affinity within 0.05 eV (about 0.5% of an ionisation energy), and in none a value changed by over 0.2 eV or only one search found the ion.", "check_in_a_second_code": "Psi4 1.11 repeated ωB97M-V's single points for 56 small molecules drawn at random, from its own first guess and with no search for the electronic state. Of 99 adiabatic ionisation energies and affinities, 88 agree within 0.02 eV (about 0.2% of an ionisation energy, or 1% of an affinity), and 9 differ by over 0.1 eV. In 8 of those Psi4's total energies are the higher, as they would be if it stopped in a higher state. The median difference is 0.3 meV. ", "ionisation": {"vertical_ionisation_energy": {"eV": {"ωB97M-V": 10.88, "PBE0-D3(BJ)": 10.39, "r²SCAN-D4": 10.14, "B2GP-PLYP-D3(BJ)": 10.69, "CCSD(T)": 10.89}, "agreement": "They agree on its sign, and span 0.75 eV (7% of ωB97M-V's).", "of_which_eV": {"spin–orbit": -0.12}}, "adiabatic_ionisation_energy": {"eV": {"ωB97M-V": 10.46, "PBE0-D3(BJ)": 10.29, "r²SCAN-D4": 10.29, "B2GP-PLYP-D3(BJ)": 10.44, "CCSD(T)": 10.54}, "agreement": "They agree on its sign, and span 0.25 eV (2% of ωB97M-V's).", "of_which_eV": {"zero-point": 0.0, "spin–orbit": -0.02}}, "the_ion's_relaxation_from_the_neutral's_structure_in_ωB97M-V_eV": -0.52, "the_orbital_that_is_emptied_in_ωB97M-V": {"percent_on": {"Br 4p": 100}, "rms_radius_Å": 2.6, "without_that_electron_it_is_a": "doublet"}}, "attachment": {"vertical_electron_affinity": {"eV": {"ωB97M-V": 0.95, "PBE0-D3(BJ)": 0.86, "r²SCAN-D4": 0.77, "B2GP-PLYP-D3(BJ)": 0.7, "CCSD(T)": 0.75}, "agreement": "They agree on its sign, and span 0.25 eV (26% of ωB97M-V's).", "of_which_eV": {"spin–orbit": 0.03}}, "adiabatic_electron_affinity": {"eV": {"ωB97M-V": 1.38, "PBE0-D3(BJ)": 1.29, "r²SCAN-D4": 1.28, "B2GP-PLYP-D3(BJ)": 1.2, "CCSD(T)": 1.3}, "agreement": "They agree on its sign, and span 0.18 eV (13% of ωB97M-V's).", "of_which_eV": {"zero-point": 0.02, "spin–orbit": -0.02}}, "anion's_vertical_detachment_energy": {"eV": {"ωB97M-V": 2.27, "PBE0-D3(BJ)": 2.18, "r²SCAN-D4": 2.18, "B2GP-PLYP-D3(BJ)": 2.07, "CCSD(T)": 2.12}, "agreement": "They agree on its sign, and span 0.20 eV (9% of ωB97M-V's).", "of_which_eV": {"spin–orbit": 0.01}}, "the_ion's_relaxation_from_the_neutral's_structure_in_ωB97M-V_eV": -0.47, "the_extra_electron's_orbital_in_the_relaxed_anion_in_ωB97M-V": {"percent_on": {"Hf 5d": 62, "Hf 6s": 14, "Br 4p": 13, "beyond the free atoms' filled and partly filled shells": 10}, "rms_radius_Å": 1.8, "without_that_electron_it_is_a": "singlet"}}, "breaking": {"a_threshold_is": "The least energy that an electron has to bring, for two parts at rest in their lowest forms. An ion can appear later than that, since no barrier or rate of breaking is calculated, and attachment happens only at the molecule's resonances, which aren't calculated either. A negative threshold means that the step gives out energy. To break a bond into neutrals or an ion pair, an electron usually has to excite the molecule first, which can take several eV more than the energy given. Only the breaks that are listed were calculated, and another, such as one within a ligand or the loss of H2 or HX, may need less.", "breaks": [{"parts": [{"species": "HfBr3", "name": "hafnium tribromide", "spins": {"HfBr3": "doublet", "HfBr3⁺": "singlet", "HfBr3⁻": "singlet"}, "in_ωB97M-V_eV": {"adiabatic ionisation energy": 7.61, "adiabatic electron affinity": 1.38}}, {"species": "Br", "name": "bromine atom", "spins": {"Br": "doublet", "Br⁺": "triplet", "Br⁻": "singlet"}, "in_ωB97M-V_eV": {"adiabatic ionisation energy": 11.71, "adiabatic electron affinity": 3.23}}], "thresholds": [{"bond dissociation energy at 0 K": "HfBr4 → HfBr3 + Br", "eV": {"ωB97M-V": 4.43, "PBE0-D3(BJ)": 4.51, "r²SCAN-D4": 4.57, "B2GP-PLYP-D3(BJ)": 4.63, "CCSD(T)": 4.5}, "agreement": "They agree on its sign, and span 0.20 eV (5% of ωB97M-V's).", "of_which_eV": {"zero-point": -0.03, "spin–orbit": -0.13}}, {"dissociative ionisation": "e⁻ + HfBr4 → HfBr3⁺ + Br + 2 e⁻", "eV": {"ωB97M-V": 12.05, "PBE0-D3(BJ)": 12.05, "r²SCAN-D4": 12.14, "B2GP-PLYP-D3(BJ)": 12.13, "CCSD(T)": 12.1}, "agreement": "They agree on its sign, and span 0.09 eV (1% of ωB97M-V's).", "of_which_eV": {"zero-point": -0.02, "spin–orbit": -0.15}, "dissociation_energy_of_HfBr4⁺_into_these_in_ωB97M-V_eV": 1.59}, {"dissociative ionisation": "e⁻ + HfBr4 → HfBr3 + Br⁺ + 2 e⁻", "eV": {"ωB97M-V": 16.14, "PBE0-D3(BJ)": 16.26, "r²SCAN-D4": 16.38, "B2GP-PLYP-D3(BJ)": 16.3, "CCSD(T)": 16.17}, "agreement": "They agree on its sign, and span 0.24 eV (1% of ωB97M-V's).", "of_which_eV": {"zero-point": -0.03, "spin–orbit": -0.18}, "dissociation_energy_of_HfBr4⁺_into_these_in_ωB97M-V_eV": 5.68}, {"dissociative attachment": "e⁻ + HfBr4 → HfBr3⁻ + Br", "eV": {"ωB97M-V": 3.05, "PBE0-D3(BJ)": 3.28, "r²SCAN-D4": 3.36, "B2GP-PLYP-D3(BJ)": 3.27, "CCSD(T)": 3.0}, "agreement": "They agree on its sign, and span 0.36 eV (12% of ωB97M-V's).", "of_which_eV": {"zero-point": -0.04, "spin–orbit": -0.15}, "dissociation_energy_of_HfBr4⁻_into_these_in_ωB97M-V_eV": 4.43}, {"dissociative attachment": "e⁻ + HfBr4 → HfBr3 + Br⁻", "eV": {"ωB97M-V": 1.2, "PBE0-D3(BJ)": 1.25, "r²SCAN-D4": 1.24, "B2GP-PLYP-D3(BJ)": 1.39, "CCSD(T)": 1.24}, "agreement": "They agree on its sign, and span 0.19 eV (16% of ωB97M-V's).", "of_which_eV": {"zero-point": -0.03, "spin–orbit": 0.03}, "dissociation_energy_of_HfBr4⁻_into_these_in_ωB97M-V_eV": 2.58}, {"ion pair": "e⁻ + HfBr4 → HfBr3⁺ + Br⁻ + e⁻", "eV": {"ωB97M-V": 8.82, "PBE0-D3(BJ)": 8.79, "r²SCAN-D4": 8.81, "B2GP-PLYP-D3(BJ)": 8.9, "CCSD(T)": 8.84}, "agreement": "They agree on its sign, and span 0.11 eV (1% of ωB97M-V's).", "of_which_eV": {"zero-point": -0.02, "spin–orbit": 0.0}}]}], "notes": ["In ωB97M-V the lowest dissociative ionisation here is e⁻ + HfBr4 → HfBr3⁺ + Br + 2 e⁻, at 12.05 eV. It's the lowest in the other methods too.", "In ωB97M-V the lowest dissociative attachment here is e⁻ + HfBr4 → HfBr3 + Br⁻, at 1.20 eV. It's the lowest in the other methods too."]}, "structures": [{"species": "HfBr4", "spin": "singlet", "in_ωB97X-D3(BJ)": {"parts": [{"part": "Hf", "count": 1, "Hirshfeld_charge_e": 0.53}, {"part": "Br", "count": 4, "distances_Å": {"Hf–Br": 2.455}, "Hirshfeld_charge_e": -0.13}], "angles_degrees": {"Br–Hf–Br": [109, 110]}, "zero_point_energy_eV": 0.09, "harmonic_wavenumbers_cm⁻¹": "62 62 70 70 70 245 289 289 289", "atoms_Å": "Hf 0.000 0.000 0.000; Br -1.625 -1.120 -1.460; Br 2.188 0.061 -1.113; Br -0.753 2.293 0.451; Br 0.190 -1.236 2.112"}}, {"species": "HfBr4⁺", "spin": "doublet", "⟨S²⟩_in_ωB97M-V": 0.76, "starts_relaxed": {"by the learned potential": 20, "by DFT": 8}, "in_ωB97X-D3(BJ)": {"parts": [{"part": "Hf", "count": 1, "Hirshfeld_charge_e": 0.68, "Hirshfeld_spin": -0.01}, {"part": "Br", "count": 2, "distances_Å": {"Hf–Br": 2.409}, "Hirshfeld_charge_e": -0.01, "Hirshfeld_spin": 0.0}, {"part": "Br", "count": 2, "distances_Å": {"Hf–Br": 2.53}, "Hirshfeld_charge_e": 0.17, "Hirshfeld_spin": 0.5}], "angles_degrees": {"Br–Hf–Br": [71, 116]}, "zero_point_energy_eV": 0.087, "harmonic_wavenumbers_cm⁻¹": "40 48 55 62 120 203 246 308 321", "atoms_Å": "Hf 0.000 0.000 0.000; Br -1.619 -0.997 -1.480; Br 2.099 0.884 -1.101; Br -0.023 2.527 0.099; Br 0.320 -1.121 2.108"}}, {"species": "HfBr4⁻", "spin": "doublet", "⟨S²⟩_in_ωB97M-V": 0.75, "starts_relaxed": {"by the learned potential": 20, "by DFT": 9}, "in_ωB97X-D3(BJ)": {"parts": [{"part": "Hf", "count": 1, "Hirshfeld_charge_e": 0.28, "Hirshfeld_spin": 0.83}, {"part": "Br", "count": 4, "distances_Å": {"Hf–Br": 2.556}, "Hirshfeld_charge_e": -0.32, "Hirshfeld_spin": 0.04}], "angles_degrees": {"Br–Hf–Br": [98, 137]}, "zero_point_energy_eV": 0.073, "harmonic_wavenumbers_cm⁻¹": "35 56 66 66 70 206 210 235 235", "atoms_Å": "Hf 0.000 0.000 0.000; Br -2.354 0.949 -0.298; Br 1.300 2.185 -0.254; Br 1.580 -1.497 -1.340; Br -0.513 -1.648 1.885"}}], "run_times": ["ωB97X-D3(BJ) relaxations of a neutral species, with its vibrations, and its single points in four functionals and with spin–orbit coupling, and its ions at that structure, its Hartree–Fock orbitals and its dipole in small fields, in PySCF, 2 runs (4 to 5 atoms): 739 to 1,710 s each on 8 vCPUs (AMD EPYC).", "CCSD(T) in a quadruple-zeta basis, in PySCF, 12 runs (4 to 5 atoms): 158 to 2,275 s each on 16 vCPUs (AMD EPYC, Intel Xeon).", "search over the ions' shapes, conformers and spins, with the learned potential OrbMol-v2, 2 runs (4 to 5 atoms): 21 to 23 s each on 4 vCPUs (AMD EPYC).", "ωB97X-D3(BJ) relaxations of a cation, with its vibrations, and its single points in four functionals and with spin–orbit coupling, in PySCF, 2 runs (4 to 5 atoms): 736 to 2,426 s each on 8 vCPUs (AMD EPYC).", "ωB97X-D3(BJ) relaxations of an anion, with its vibrations, and its single points in four functionals and with spin–orbit coupling, in PySCF, 2 runs (4 to 5 atoms): 1,691 to 2,388 s each on 8 vCPUs (AMD EPYC).", "ωB97X-D3(BJ) relaxations of a neutral species, with its vibrations, and its single points in four functionals and with spin–orbit coupling, and its ions at that structure, its Hartree–Fock orbitals and its dipole in small fields, in PySCF (1 atoms): 18 s on 4 vCPUs (AMD EPYC).", "CCSD(T) in a quadruple-zeta basis, in PySCF, 3 runs (1 atoms): 13 to 16 s each on 4 vCPUs (AMD EPYC).", "ωB97X-D3(BJ) relaxations of a cation, with its vibrations, and its single points in four functionals and with spin–orbit coupling, in PySCF (1 atoms): 17 s on 4 vCPUs (AMD EPYC).", "ωB97X-D3(BJ) relaxations of an anion, with its vibrations, and its single points in four functionals and with spin–orbit coupling, in PySCF (1 atoms): 22 s on 4 vCPUs (AMD EPYC)."]}